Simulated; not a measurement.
{"formula": "Sc2FeRh5B2", "space_group": "P4/mbm", "property": "surface energy and work function", "of": {"face": "(1 1 0)", "terminations": ["2 Fe, with ScRh2 at 0.96 Å beneath it as cut", "ScRh2, with B at 0.68 Å beneath it as cut"]}, "method": {"name": "r²SCAN on a slab", "program": "dft", "known_error": "In our r²SCAN tests on four faces of Fe and Ni, work functions were 0.25 to 1.0 eV too low, and Fe's mean surface energy matched measurement; other magnets' are untested."}, "notes": ["The slab was started in the crystal's magnetic order, and no other was tried at the face.", "The surface stress is rough: in our test on one face of a metal, it went from 0.8 to 1.9 N/m with the mesh and the thickness.", "The moments are sizes, for each element's outermost atoms, however deep those lie. Each is within a sphere whose radius is about 0.4 of its atom's shortest bond, so a change in that bond at the face changes the value by that alone.", "The cut breaks 20.0 Fe–Rh (2.60 Å), 20.0 Sc–Rh (2.83 Å), 10.0 Rh–Rh (2.97 Å) and 5.0 Sc–B (2.63 Å) bonds per nm², for the two new faces together.", "The slab's two sides differ, so its energy and stress are their means, and any pair of numbers is in the order of the terminations.", "The slab is bare and stoichiometric. A learned potential (PET-OMat) chose its cut and starting positions, from which r²SCAN relaxed it, with its middle held. A reconstruction may have been missed, and no other thickness was tried.", "The remaining notes are on the crystal's structure and ground state.", "r²SCAN can give a metal moments that are too large, or that the real one lacks, and can choose the wrong order."], "values": {"mean_surface_energy_J_per_m2": 2.37, "work_function_eV": [3.79, 4.32], "mean_tensile_surface_stress_averaged_over_directions_N_per_m": 2.3, "outer_atoms_move_out_from_slab_middle_A": [{"Fe": -0.1}, {"Sc": -0.13, "Rh": -0.18}], "moment_within_spheres_of_topmost_atoms_μB": [{"Fe": 3.42, "Rh": 0.34}, {"Fe": 3.46, "Rh": 0.04}], "their_moment_within_spheres_in_the_crystal_μB": [{"Fe": 3.47, "Rh": 0.35}, {"Fe": 3.47, "Rh": 0.35}]}, "structure": {"cell": {"a": 9.262, "c": 3.053}, "sites": [["Sc", "4g", 0.1749, 0.6749, 0], ["Fe", "2a", 0, 0, 0], ["Rh", "2c", 0, 0.5, 0.5], ["Rh", "8j", 0.0706, 0.2156, 0.5], ["B", "4g", 0.3756, 0.8756, 0]], "relaxed_in": "r²SCAN", "starting_structure": "a measured one from the Crystallography Open Database", "slab": {"atoms": 40, "thickness_A": 13.1, "surface_cell": {"a": 3.05, "b": 13.1, "gamma": 90.0}}}, "ground_state": {"method": "r²SCAN", "program": "dft", "energy_above_hull_meV_per_atom": 0, "magnetic_order": "ferromagnetic"}, "notes_on_the_results": {"notes": ["Another cut of this face gives 2.33 J/m²."]}, "run_times": {"this_property": ["The learned potential PET-OMat, first guess at the structure, which DFT may not use (20 atoms): 12 s on 4 vCPUs (AMD EPYC).", "The learned potential PET-OMat, screening and relaxations of candidate slabs, 5 runs: from 44 s (at most 96 atoms, 1 face) to 2.5 min (at most 96 atoms, 7 faces) on 16 vCPUs (AMD EPYC), summing to 6.9 min.", "r²SCAN relaxation in a fixed cell, 6 runs (spin-polarised, cell with vacuum): from 84 s (40 atoms, 36 k-points, 5 steps) to 9.1 min (60 atoms, 24 k-points, 5 steps) on 16 vCPUs (AMD EPYC), summing to 31 min.", "r²SCAN single point, 7 runs (spin-polarised): from 32 s (20 atoms, 900 k-points) to 9.6 min (80 atoms, 54 k-points, cell with vacuum) on 16 vCPUs (AMD EPYC), summing to 38 min.", "r²SCAN single point, 3 runs (spin-polarised): from 5.0 min (20 atoms, 756 k-points) to 11 min (40 atoms, 378 k-points) on 4 vCPUs (Intel Xeon), summing to 21 min.", "Together these used 22 vCPU-hours.", "These runs were for 6 cuts of its faces together."]}}